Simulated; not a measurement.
{"series": "Responses to fields and strains: Al0.67Sc0.33N with n Ga on cation sites, in a cell of 48 formula units, as a film at +3% strain", "what_changes": "the number n", "about": "These values are gathered from the members' own records, and the series may have further members that aren't given here. A pair of members is compared in the methods that have both. The methods disagree on it if two put it in opposite orders, each by more than any stated margin, and it's otherwise too close to tell if one is within that margin. Signs are counted likewise. A percentage is null where the mean size is within the margin. Agreement between methods doesn't show that they're right.", "quantities": [{"quantity": "the wurtzite phase's static permittivity along c", "methods_and_checks": ["DFT, for one domain at 0 K, from structures that the learned potential PET-MAD proposed. Each functional has its own relaxations. Against measurements, the static permittivity of stress-free cells in r²SCAN+rVV10 had errors of −35 to +15% (9 values) in AlN and its alloys."], "members": [{"member": "n = 0 (Al32Sc16N48)", "r²SCAN+rVV10": 16.32, "r²SCAN": 16.09, "PBEsol": 18.51, "LDA": 18.62}, {"member": "n = 4 (Al28Sc16Ga4N48)", "r²SCAN+rVV10": 16.5, "r²SCAN": 16.32, "PBEsol": 18.42, "LDA": 18.41}, {"member": "n = 8 (Al24Sc16Ga8N48)", "r²SCAN+rVV10": 16.22, "r²SCAN": 16.07, "PBEsol": 17.86, "LDA": 17.74}], "agreement": {"margin": 0.05, "all methods": {"on_each_member's_sign": {"agree": 3, "disagree": 0}, "on_each_pair's_order": {"agree": 1, "disagree": 1, "too_close_to_tell": 1}}, "r²SCAN against r²SCAN+rVV10": {"on_each_member's_sign": {"agree": 3, "disagree": 0}, "on_each_pair's_order": {"agree": 2, "disagree": 0, "too_close_to_tell": 1}, "mean_difference": -0.187, "mean_absolute_difference_as_percent_of_the_mean_size": 1.1, "mean_absolute_difference_in_changes_between_members_as_percent_of_their_mean_size": 28.6}, "PBEsol against r²SCAN+rVV10": {"on_each_member's_sign": {"agree": 3, "disagree": 0}, "on_each_pair's_order": {"agree": 2, "disagree": 1}, "mean_difference": 1.92, "mean_absolute_difference_as_percent_of_the_mean_size": 11.7, "mean_absolute_difference_in_changes_between_members_as_percent_of_their_mean_size": 196.4}, "LDA against r²SCAN+rVV10": {"on_each_member's_sign": {"agree": 3, "disagree": 0}, "on_each_pair's_order": {"agree": 2, "disagree": 1}, "mean_difference": 1.91, "mean_absolute_difference_as_percent_of_the_mean_size": 11.7, "mean_absolute_difference_in_changes_between_members_as_percent_of_their_mean_size": 278.6}}}, {"quantity": "the wurtzite phase's e33, in C/m²", "methods_and_checks": ["DFT, for one domain at 0 K, from structures that the learned potential PET-MAD proposed. Each functional has its own relaxations. Against measurements, the constants e of stress-free cells in r²SCAN+rVV10 had errors of −13 to +24% (14 values) in AlN and its alloys."], "members": [{"member": "n = 0 (Al32Sc16N48)", "r²SCAN+rVV10": 3.72, "r²SCAN": 3.57, "PBEsol": 4.19, "LDA": 4.47}, {"member": "n = 4 (Al28Sc16Ga4N48)", "r²SCAN+rVV10": 3.62, "r²SCAN": 3.48, "PBEsol": 3.97, "LDA": 4.19}, {"member": "n = 8 (Al24Sc16Ga8N48)", "r²SCAN+rVV10": 3.41, "r²SCAN": 3.29, "PBEsol": 3.69, "LDA": 3.86}], "agreement": {"margin": 0.015, "all methods": {"on_each_member's_sign": {"agree": 3, "disagree": 0}, "on_each_pair's_order": {"agree": 3, "disagree": 0}}, "r²SCAN against r²SCAN+rVV10": {"on_each_member's_sign": {"agree": 3, "disagree": 0}, "on_each_pair's_order": {"agree": 3, "disagree": 0}, "mean_difference": -0.137, "mean_absolute_difference_as_percent_of_the_mean_size": 3.8, "mean_absolute_difference_in_changes_between_members_as_percent_of_their_mean_size": 9.7}, "PBEsol against r²SCAN+rVV10": {"on_each_member's_sign": {"agree": 3, "disagree": 0}, "on_each_pair's_order": {"agree": 3, "disagree": 0}, "mean_difference": 0.367, "mean_absolute_difference_as_percent_of_the_mean_size": 10.2, "mean_absolute_difference_in_changes_between_members_as_percent_of_their_mean_size": 61.3}, "LDA against r²SCAN+rVV10": {"on_each_member's_sign": {"agree": 3, "disagree": 0}, "on_each_pair's_order": {"agree": 3, "disagree": 0}, "mean_difference": 0.59, "mean_absolute_difference_as_percent_of_the_mean_size": 16.5, "mean_absolute_difference_in_changes_between_members_as_percent_of_their_mean_size": 96.8}}}, {"quantity": "the wurtzite phase's d33 with its plane clamped, in pm/V", "methods_and_checks": ["DFT, for one domain at 0 K, from structures that the learned potential PET-MAD proposed. Each functional has its own relaxations. Against measurements, the constants d of stress-free cells in r²SCAN+rVV10 had errors of −22 to +28% (9 values) in AlN and its alloys."], "members": [{"member": "n = 0 (Al32Sc16N48)", "r²SCAN+rVV10": 26.72, "r²SCAN": 24.74, "PBEsol": 38.61, "LDA": 42.5}, {"member": "n = 4 (Al28Sc16Ga4N48)", "r²SCAN+rVV10": 24.66, "r²SCAN": 23.25, "PBEsol": 32.67, "LDA": 34.05}, {"member": "n = 8 (Al24Sc16Ga8N48)", "r²SCAN+rVV10": 21.65, "r²SCAN": 20.64, "PBEsol": 27.23, "LDA": 27.51}], "agreement": {"margin": 0.05, "all methods": {"on_each_member's_sign": {"agree": 3, "disagree": 0}, "on_each_pair's_order": {"agree": 3, "disagree": 0}}, "r²SCAN against r²SCAN+rVV10": {"on_each_member's_sign": {"agree": 3, "disagree": 0}, "on_each_pair's_order": {"agree": 3, "disagree": 0}, "mean_difference": -1.47, "mean_absolute_difference_as_percent_of_the_mean_size": 6.0, "mean_absolute_difference_in_changes_between_members_as_percent_of_their_mean_size": 19.1}, "PBEsol against r²SCAN+rVV10": {"on_each_member's_sign": {"agree": 3, "disagree": 0}, "on_each_pair's_order": {"agree": 3, "disagree": 0}, "mean_difference": 8.49, "mean_absolute_difference_as_percent_of_the_mean_size": 34.9, "mean_absolute_difference_in_changes_between_members_as_percent_of_their_mean_size": 124.5}, "LDA against r²SCAN+rVV10": {"on_each_member's_sign": {"agree": 3, "disagree": 0}, "on_each_pair's_order": {"agree": 3, "disagree": 0}, "mean_difference": 10.3, "mean_absolute_difference_as_percent_of_the_mean_size": 42.5, "mean_absolute_difference_in_changes_between_members_as_percent_of_their_mean_size": 195.7}}}, {"quantity": "the wurtzite phase's thickness coupling kt², in %", "methods_and_checks": ["DFT, for one domain at 0 K, from structures that the learned potential PET-MAD proposed. Each functional has its own relaxations. Against measurements, the coupling of stress-free cells in r²SCAN+rVV10 had errors of −4 to +94% (7 values) in AlN and its alloys."], "members": [{"member": "n = 0 (Al32Sc16N48)", "r²SCAN+rVV10": 40.8, "r²SCAN": 38.2, "PBEsol": 49.7, "LDA": 53.5}, {"member": "n = 4 (Al28Sc16Ga4N48)", "r²SCAN+rVV10": 37.9, "r²SCAN": 35.9, "PBEsol": 44.3, "LDA": 46.6}, {"member": "n = 8 (Al24Sc16Ga8N48)", "r²SCAN+rVV10": 33.9, "r²SCAN": 32.3, "PBEsol": 38.8, "LDA": 40.3}], "agreement": {"margin": 0.15, "all methods": {"on_each_member's_sign": {"agree": 3, "disagree": 0}, "on_each_pair's_order": {"agree": 3, "disagree": 0}}, "r²SCAN against r²SCAN+rVV10": {"on_each_member's_sign": {"agree": 3, "disagree": 0}, "on_each_pair's_order": {"agree": 3, "disagree": 0}, "mean_difference": -2.07, "mean_absolute_difference_as_percent_of_the_mean_size": 5.5, "mean_absolute_difference_in_changes_between_members_as_percent_of_their_mean_size": 14.5}, "PBEsol against r²SCAN+rVV10": {"on_each_member's_sign": {"agree": 3, "disagree": 0}, "on_each_pair's_order": {"agree": 3, "disagree": 0}, "mean_difference": 6.73, "mean_absolute_difference_as_percent_of_the_mean_size": 17.9, "mean_absolute_difference_in_changes_between_members_as_percent_of_their_mean_size": 58.0}, "LDA against r²SCAN+rVV10": {"on_each_member's_sign": {"agree": 3, "disagree": 0}, "on_each_pair's_order": {"agree": 3, "disagree": 0}, "mean_difference": 9.27, "mean_absolute_difference_as_percent_of_the_mean_size": 24.7, "mean_absolute_difference_in_changes_between_members_as_percent_of_their_mean_size": 91.3}}}, {"quantity": "the wurtzite phase's C33, in GPa", "methods_and_checks": ["DFT, for one domain at 0 K, from structures that the learned potential PET-MAD proposed. Each functional has its own relaxations. Against measurements, the stiffness of stress-free cells in r²SCAN+rVV10 had errors of −16 to +14% (19 values) in AlN and its alloys."], "members": [{"member": "n = 0 (Al32Sc16N48)", "r²SCAN+rVV10": 139.0, "r²SCAN": 144.0, "PBEsol": 109.0, "LDA": 105.0}, {"member": "n = 4 (Al28Sc16Ga4N48)", "r²SCAN+rVV10": 147.0, "r²SCAN": 150.0, "PBEsol": 122.0, "LDA": 123.0}, {"member": "n = 8 (Al24Sc16Ga8N48)", "r²SCAN+rVV10": 157.0, "r²SCAN": 159.0, "PBEsol": 135.0, "LDA": 140.0}], "agreement": {"margin": 1.5, "all methods": {"on_each_member's_sign": {"agree": 3, "disagree": 0}, "on_each_pair's_order": {"agree": 3, "disagree": 0}}, "r²SCAN against r²SCAN+rVV10": {"on_each_member's_sign": {"agree": 3, "disagree": 0}, "on_each_pair's_order": {"agree": 3, "disagree": 0}, "mean_difference": 3.33, "mean_absolute_difference_as_percent_of_the_mean_size": 2.3, "mean_absolute_difference_in_changes_between_members_as_percent_of_their_mean_size": 16.7}, "PBEsol against r²SCAN+rVV10": {"on_each_member's_sign": {"agree": 3, "disagree": 0}, "on_each_pair's_order": {"agree": 3, "disagree": 0}, "mean_difference": -25.7, "mean_absolute_difference_as_percent_of_the_mean_size": 17.4, "mean_absolute_difference_in_changes_between_members_as_percent_of_their_mean_size": 44.4}, "LDA against r²SCAN+rVV10": {"on_each_member's_sign": {"agree": 3, "disagree": 0}, "on_each_pair's_order": {"agree": 3, "disagree": 0}, "mean_difference": -25.0, "mean_absolute_difference_as_percent_of_the_mean_size": 16.9, "mean_absolute_difference_in_changes_between_members_as_percent_of_their_mean_size": 94.4}}}]}